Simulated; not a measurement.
{"formula": "ZrNiZn11", "space_group": "C2/m", "property": "plasma frequency and Fermi velocity", "method": {"name": "r²SCAN", "program": "The DFT code and BoltzTraP2 26.3.1", "known_error": "In our tests on 28 metals, its plasma frequencies missed the measured ones by 13% in the median and were mostly too high, most of all in the magnets Fe and FeSn, at 1.7 and 2.6 times the measured."}, "notes": ["BoltzTraP2 interpolated the bands from 2529 irreducible k-points. The sums over the Fermi surface are at 300 K, without spin–orbit coupling. The plasma frequency is Drude's, unscreened. All electrons are taken to have one mean free path λ, which isn't calculated. Correlations that make electrons heavier are left out."], "structure": {"cell": {"a": 4.992, "b": 12.18, "c": 6.556, "beta": 112.28}, "sites": [["Zr", "2a", 0, 0, 0], ["Ni", "2c", 0, 0, 0.5], ["Zn", "2d", 0, 0.5, 0.5], ["Zn", "4e", 0.25, 0.25, 0], ["Zn", "8j", 0.1131, 0.3951, 0.2157], ["Zn", "8j", 0.1623, 0.1711, 0.3553]], "relaxed_in": "r²SCAN", "starting_structure": "a calculated one from the Alexandria database"}, "values": {"plasma_frequency_eV": 4.65, "rms_fermi_velocity_1e5_m_per_s": 6.46, "resistivity_times_mean_free_path_1e-16_ohm_m2": 15.7, "lowest_plasma_frequency_eV": 4.12, "highest_plasma_frequency_eV": 5.47, "resistivity_times_mean_free_path_along_best_axis_1e-16_ohm_m2": 12.0, "resistivity_times_mean_free_path_along_worst_axis_1e-16_ohm_m2": 18.9}, "ground_state": {"method": "r²SCAN", "program": "dft", "energy_above_hull_meV_per_atom": 18, "magnetic_order": "none"}, "notes_on_the_results": {"notes": ["The plasma frequency is 5.47 eV at 2° from a, 4.23 at 2° from the normal to the ab plane and 4.12 along b, with a root mean square of 4.65. On their own k-mesh, these sums have 0.28 states per eV and atom at the Fermi level.", "The resistivity times λ is 12.0 × 10⁻¹⁶ Ω m² at 2° from a, 18.2 at 2° from the normal to the ab plane and 18.9 along b, with a harmonic mean of 15.7."]}, "run_times": {"this_property": ["r²SCAN single point with band energies, 8 runs (13 atoms, 288 k-points): from 13 s (bands at 124 k-points) to 59 s (bands at 1,265 k-points) on 16 vCPUs (AMD EPYC), summing to 3.8 min.", "BoltzTraP2, band interpolation and Boltzmann transport, 4 runs (13 atoms, 6 bands): from 6 s (124 irreducible k-points) to 36 s (2,529 irreducible k-points) on 4 vCPUs (AMD EPYC), summing to 57 s.", "Together these used 64 vCPU-minutes."]}}